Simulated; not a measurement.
{"property": "XPS core-level shifts at a defect", "host": "monoclinic HfO₂", "formula": "HfO2", "space_group": "P2_1/c", "defect": "Ba on a site of Hf next to Zr on a site of Hf", "symbol": "Ba_Hf–Zr_Hf(-2)", "charge": -2, "series": ["Core-level shifts of Ba in monoclinic HfO₂", "Core-level shifts of Zr in monoclinic HfO₂", "Core-level shifts of the host's atoms around a guest on a site of Hf next to Zr on a site of Hf in monoclinic HfO₂"], "method": "Every value is calculated by DFT, and not measured, in the plane-wave PAW program VASP 6.6.1. The cell has 144 sites, on a lattice from r²SCAN in our DFT code, with one mean-value k-point, a cutoff of 410 eV and the PAW files Ba_sv, Hf_sv_GW, O and Zr_sv. The start is the lowest state of this charge in an earlier search of many sites, shapes and spins, in r²SCAN and HSE06. Its relaxation is in the meta-GGA r²SCAN, as a closed shell. That state's bonds, charges and core levels are used to choose at most three atoms, within 5.5 Å of the defect. On that structure, r²SCAN, the screened hybrid HSE06 and the GGA PBEsol give each one's binding energy as the difference of two total energies (ΔSCF), without and with a whole core hole. Its electron leaves the cell, the valence electrons relax, and the atoms and the other core electrons are held. The hole has no spin, and there is no spin–orbit coupling. Such an energy holds a constant of the PAW file, so only its shift is given, from a reference in the same supercell. Our own code aligns each cell with the perfect one by its far atoms' core levels, and takes out the potential of a charged defect's images, as Kumagai and Oba's point charges (Phys. Rev. B 89, 195205) in the crystal's calculated static permittivity. Bader charges are from critic2, with the smooth valence density summed in the whole density's basins, so they can differ from all-electron ones. The warm-ups start from neutral atoms' density, which in a charged cell draws a harmless warning from VASP's mixer (BRMIX).", "definitions": "A positive shift is to a higher binding energy. It's that between two peaks of one sample, with one Fermi level, in the limit of few defects. A defect that moves the Fermi level also moves all the peaks together, which isn't counted. A charged defect's own potential is counted, with no screening by free carriers or by a nearby defect of the other sign. The initial-state part is from the Kohn–Sham core level in the ground state, and the screening part is the rest, which is negative where the electrons screen the hole better than at the reference. The final state is the one that an SCF with a closed shell reached, and there are no satellites, widths or intensities. Few atoms lie beside a dilute defect, so a shift doesn't show that its peak could be seen. A small v is a vacancy.", "lab_check": "This method missed its lab check, whose mark was a mean miss of 25%. On 36 shifts of a host's atom with one or two known bonds changed, r²SCAN's mean miss was 0.63 eV, or 56% of the measured shifts' mean size (59% in HSE06 and 52% in PBEsol). Of the 34 that were measured at 0.3 eV or more, it gave 33 the right sign and 1 almost no shift, but it gave the smaller shift of Si–H in silicon the wrong sign. All are lines of O, C, Si, Ge or As, so no metal's line was checked, and none was measured at a lone defect in a bulk crystal. They are of the same bond at a surface, at an interface or in a film, where its strain, screening and charge differ. Our shift was too large in 13 of the 14 where our defect was charged (mostly O–H), and too small in 15 of the 22 where it was neutral. On 6 shifts between two forms of a guest, mostly in heavily doped or implanted samples, r²SCAN's mean miss was 2.55 eV (89%), with every sign right. Most of that miss is from two shifts in SiO₂ between forms of opposite charge, which it made about 2.5 times too large.", "known_error": "In our tests in r²SCAN, a cell about twice as large moved 35 shifts at 16 charged defects by a mean 0.02 eV (1.5% of their mean size) and at most 0.08, and 12 shifts at 6 neutral ones by a mean 0.04 eV (6%) and at most 0.15, at a deep defect in silicon. A cutoff of 600 eV with harder PAW files for the light elements moved 20 shifts by a mean 0.01 eV (0.7%). Like atoms' core levels in the perfect cells differ by up to 0.04 eV, and mostly by under 0.01, so a shift of under 0.1 eV means little. Searching 61 defects again, with three times the random moves, found a lower state at 7 of their 183 stable charges (4%).", "lines": [{"line": "Ba 3d", "atom": "Ba1", "which": "the defect's own Ba", "neighbours_in_r²SCAN": "7 O at 2.36 to 2.61 Å", "Bader_charge_in_r²SCAN_e": 1.56, "against": "the line of Ba_Hf(-2) in the same crystal", "shift_eV": {"r²SCAN": 0.04, "HSE06": 0.04, "PBEsol": 0.04}, "agreement_between_methods": "The three methods agree that it's within 0.1 eV of zero. They span 0.00 eV.", "parts_in_r²SCAN_eV": {"initial_state": 0.05, "screening": -0.01}, "alignment_and_images_included_in_r²SCAN_eV": 0.02, "reference_sites_in_r²SCAN": [{"neighbours": "7 O at 2.36 to 2.61 Å", "Bader_charge_e": 1.56}]}, {"line": "Zr 3d", "atom": "Zr2", "which": "the defect's own Zr", "neighbours_in_r²SCAN": "7 O at 1.93 to 2.28 Å", "Bader_charge_in_r²SCAN_e": 2.62, "against": "the line of Zr_Hf(0) in the same crystal", "shift_eV": {"r²SCAN": -0.64, "HSE06": -0.66, "PBEsol": -0.62}, "agreement_between_methods": "The three methods agree on the sign. They span 0.04 eV, or 6% of their mean size.", "parts_in_r²SCAN_eV": {"initial_state": -0.63, "screening": -0.01}, "alignment_and_images_included_in_r²SCAN_eV": -0.38, "reference_sites_in_r²SCAN": [{"neighbours": "7 O at 2.05 to 2.26 Å", "Bader_charge_e": 2.66}]}, {"line": "O 1s", "atom": "O3", "which": "the O whose bonds the defect changes most, or one of several such, which is on or near a site of its own, 1.9 Å from the nearest part of the defect", "neighbours_in_r²SCAN": "1 Zr at 1.93 Å, 1 Hf at 2.05 Å and 1 Ba at 2.40 Å", "Bader_charge_in_r²SCAN_e": -1.27, "against": "the line of O on the same kind of site in the perfect crystal", "shift_eV": {"r²SCAN": -1.04, "HSE06": -1.07, "PBEsol": -0.99}, "shift_from_the_mean_line_of_all_its_sites_eV": {"r²SCAN": -1.28, "HSE06": -1.33, "PBEsol": -1.23}, "agreement_between_methods": "The three methods agree on the sign. They span 0.08 eV, or 8% of their mean size.", "parts_in_r²SCAN_eV": {"initial_state": -0.94, "screening": -0.1}, "alignment_and_images_included_in_r²SCAN_eV": -0.37, "reference_sites_in_r²SCAN": [{"share": 0.5, "neighbours": "4 Hf at 2.14 to 2.25 Å", "Bader_charge_e": -1.35, "shift_from_the_mean_eV": 0.24}, {"is_this_atom's": true, "share": 0.5, "neighbours": "3 Hf at 2.04 to 2.14 Å", "Bader_charge_e": -1.29, "shift_from_the_mean_eV": -0.24}]}], "structure_in_r²SCAN": {"shape": "One Ba lies on a 7-fold site of Hf, with 7 O at 2.36 to 2.61 Å. One Zr lies on a 7-fold site of Hf, with 7 O at 1.93 to 2.28 Å. Those two atoms are 3.99 Å apart.", "largest_force_eV_per_Å": 0.03, "triplet_above_the_closed_shell_at_this_structure_and_k_point_eV": 4.54, "nearest_and_most_shifted_atoms": {"columns": "atom, x, y and z (Å from the defect's middle), Bader charge (e), and initial-state shift (eV; Ba 3d, Hf 4f, O 1s and Zr 3d) from its own site in the perfect crystal, or for one of the defect's own atoms from its reference", "rows": ["Ba1 -1.407 -1.402 0.178 +1.56 +0.05", "Zr2 1.407 1.402 -0.178 +2.62 -0.63", "O3 -0.360 0.667 -0.457 -1.27 -0.94", "O4 0.295 3.021 0.508 -1.30 -0.40", "O5 3.017 2.516 -1.162 -1.36 -0.31", "O6 2.087 -0.061 1.306 -1.36 -0.40", "O7 0.739 2.008 -2.191 -1.30 -0.47", "O8 2.468 -0.210 -1.351 -1.36 -0.29", "O9 2.561 2.450 1.491 -1.36 -0.35", "O10 0.760 -2.236 0.595 -1.29 -0.90", "O11 -2.388 -2.935 -1.404 -1.33 -0.77", "O12 -2.818 -2.978 1.562 -1.33 -0.68", "O13 -0.676 -0.572 2.485 -1.29 -0.85", "O14 -2.769 -0.060 -1.544 -1.35 -0.85", "O15 -3.235 0.006 1.398 -1.35 -0.85", "Hf16 -1.061 0.984 -2.355 +2.63 -0.50", "O17 2.824 -2.810 1.543 -1.33 -0.88"]}, "references": {"Ba_Hf(-2)": "One Ba lies on a 7-fold site of Hf, with 7 O at 2.36 to 2.61 Å.", "Zr_Hf(0)": "One Zr lies on a 7-fold site of Hf, with 7 O at 2.05 to 2.26 Å."}, "primitive_cell_Å": ["5.1136 0.0000 -0.0068", "0.0000 5.1816 0.0000", "-0.8647 0.0000 5.2237"], "supercell_matrix": [[-1, 2, -1], [1, 2, 1], [2, -1, -1]], "nearest_image_Å": 12.4}, "run_times": ["r²SCAN relaxation in VASP, with core levels and a triplet's single point, 3 runs (144 atoms): 491 to 2,577 s each on 16 vCPUs (AMD EPYC, Intel Xeon).", "r²SCAN relaxation of the perfect cell in VASP, with core levels and Bader charges (144 atoms): 341 s on 16 vCPUs (AMD EPYC).", "r²SCAN single point in VASP, and its Bader charges in critic2, 4 runs (144 atoms): 203 to 387 s each on 16 vCPUs (AMD EPYC, Intel Xeon).", "r²SCAN single points without a core hole and with each, in VASP, from a semilocal warm-up, 4 runs (144 atoms): 433 to 1,155 s each on 16 vCPUs (AMD EPYC, Intel Xeon).", "HSE06 single point without a core hole, in VASP, from a semilocal warm-up, 4 runs (144 atoms): 1,096 to 2,156 s each on 16 vCPUs (AMD EPYC, Intel Xeon).", "HSE06 single point with a core hole, in VASP, from a semilocal warm-up, 7 runs (144 atoms): 1,254 to 2,184 s each on 16 vCPUs (AMD EPYC, Intel Xeon).", "PBEsol single points without a core hole and with each, in VASP, from a semilocal warm-up, 4 runs (144 atoms): 282 to 549 s each on 16 vCPUs (AMD EPYC, Intel Xeon).", "PBEsol single point without a core hole, in VASP, from a semilocal warm-up (144 atoms): 222 s on 16 vCPUs (AMD EPYC)."]}